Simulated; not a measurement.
{"property": "hyperfine couplings of a paramagnetic defect, as ESR and ENDOR would see them", "host": "wurtzite AlN", "formula": "AlN", "defect": "O on a site of N next to a vacancy of N", "symbol": "O_N–v_N", "charge": -1, "spin_S": "1/2", "method": "Every coupling is calculated by DFT, and not measured, in the plane-wave PAW program VASP 6.6.1 (a patched build), with the tensors as in Szász, Hornos, Marsman and Gali (Phys. Rev. B 88, 075202). Each is under its method's name: the screened hybrid HSE06; DD-PBE0, an unscreened hybrid with a share of 1/ε∞ = 0.236 of exact exchange (with ε∞ from r²SCAN in our DFT code); the meta-GGA r²SCAN; or the GGA PBEsol. With less exact exchange a trapped carrier tends to spread further. The cell has 160 sites, on r²SCAN's lattice from our DFT code, with the Γ point alone, a cutoff of 400 eV and the PAW files Al_GW, N and O. The starting structure and the spin came from an earlier search over sites, shapes and spins, in r²SCAN and HSE06 in our DFT code. HSE06 relaxed it at that spin, aiming at forces under 0.05 eV/Å. Each method was then made self-consistent at that one structure and spin, from HSE06's orbitals. To show the one k-point's error, which is probably smaller in the hybrids, PBEsol was also run on a 2×2×2 Monkhorst–Pack mesh. The contact term includes VASP's perturbative term for the core's polarisation at N and O, which VASP finds with a GGA's potential in every method. It leaves out the frozen core's polarisation at Al. The calculation is scalar-relativistic, with no spin–orbit coupling, and so has no g shift and no orbital term. It has no vibrations either. Nuclear spins, moments and abundances are from EasySpin's table, after Stone (IAEA INDC(NDS)-0658 and 0650).", "lab_check": "For nuclei other than transition-metal guests' own, the method passed its check against 73 measured couplings of 45 centres: HSE06's median error in a coupling's size was 7%, with 65 within 30%. DD-PBE0's was 7%, r²SCAN's 10% and PBEsol's 19%. HSE06's median error in 16 measured quadrupole couplings' sizes was 8%, and 58 of 71 centres had the point group of their source's model. Signs weren't checked, and many of the measured values were read from abstracts or from others' tables. Another 8 measured centres have no finished calculation.", "known_error": "In tests in HSE06 on a few centres, the largest coupling of the atom with the most spin changed by up to 7% in a cell twice as large (5 centres, in SiC, AlN, Si₃N₄ and HfO₂), by up to 3% with a higher cutoff and finer grids (9 centres), and by under 1% when relaxed further (10). In the first two of those tests, weaker couplings changed by up to 11% and 6%. All of those were at the Γ point. For five more centres in smaller cells of InGaZnO₄, In₂O₃ and ZnO, three of them at a mean-value point, the higher cutoff and finer grids changed none by over 4%. In narrower gaps the spin reaches further, and the errors are larger: for Se⁺ in Si, in PBEsol, 512 sites on a mesh changed the nearest Si's coupling by about 20%, and a weaker one by over a factor of two. Each PAW file was tested on a few small radicals or free ions, against all-electron X2C in PySCF in the same functional, with the coupling's operator by our own code. Each isotope below has VASP's error in a for the worst test with s-like spin, and for the worst with pure p or d spin, whose a comes from polarisation alone, where there was such a test. Those errors are percentages of the all-electron HSE06 value, and a positive one lies on the side away from zero. With p or d spin, much of r²SCAN's and PBEsol's difference from HSE06 in a is this error in the core's treatment, so b and the atoms' spins compare the functionals more fairly. The field gradients weren't tested in that way. Quadrupole couplings of B, Zn, Ga, Ge and In may be somewhat off. Searching 61 defects again, with three times the random moves, found a lower state at 7 of their 183 stable charges (4%).", "definitions": "Couplings are for H = S·A·I, with the state's whole spin S, and include the sign of the isotope's magnetic moment. The isotropic part a is the contact term. The axial part b is half of the dipolar principal value of largest size, so an axial tensor has a + 2b along its axis and a − b across it. At g = 2, 28.0 MHz splits a line by 1 mT. Vzz is the electric field gradient's principal value of largest size, and η is |Vxx − Vyy|/|Vzz|. In the methods other than HSE06, b and Vzz are from the principal values whose axes lie nearest to HSE06's. An atom's spin is the net spin, in electrons, of all the space that is nearer to it than to any other atom, so a vacancy's is shared among its neighbours. The parts by angular momentum are those within its PAW sphere, which misses much of a diffuse orbital and can take in some of a neighbour's. Places are in Å from the defect's middle. They and the axes are in the Cartesian frame of the primitive cell below. A small v is a vacancy.", "notes": ["The quadrupole coupling of Al may be somewhat too small, through its PAW file."], "structure_in_HSE06": {"in_words": "One O lies 0.33 Å from a 4-fold site of N, with 3 Al at 1.81 to 1.89 Å. A 4-fold site of N is empty, 3.38 Å from the O.", "atoms_as_element_x_y_z_spin": ["O 0.82 -0.47 1.40 0.01", "Al 0.35 -0.20 -1.08 0.22", "Al 0.74 -2.26 1.73 0.00", "Al 2.32 0.49 1.73 0.00", "Al -2.26 -0.48 -0.76 0.20", "Al -0.71 2.19 -0.75 0.20", "Al -0.81 0.47 1.52 0.00", "Al -0.79 0.46 -3.33 0.04"]}, "spin_on_all_atoms_by_element": {"HSE06": {"Al": 0.72, "N": 0.27, "O": 0.01}, "DD-PBE0": {"Al": 0.72, "N": 0.27, "O": 0.01}, "r²SCAN": {"Al": 0.71, "N": 0.27, "O": 0.02}, "PBEsol": {"Al": 0.71, "N": 0.28, "O": 0.01}, "PBEsol on the mesh": {"Al": 0.71, "N": 0.28, "O": 0.01}}, "isotopes": {"¹⁷O": {"I": "5/2", "γ/2π_MHz/T": -5.774, "Q_barn": -0.0256, "natural_abundance_percent": 0.038, "tests_on_radicals": {"with s-like spin": {"all_electron_a_in_HSE06_MHz": -275, "VASP's_error_percent": {"HSE06": 3, "r²SCAN": 15, "PBEsol": 6}}, "with pure p spin": {"all_electron_a_in_HSE06_MHz": -58.8, "VASP's_error_percent": {"HSE06": 5, "r²SCAN": 69, "PBEsol": 19}}, "VASP's_error_in_b_in_HSE06_percent": 2}}, "²⁷Al": {"I": "5/2", "γ/2π_MHz/T": 11.103, "Q_barn": 0.1466, "natural_abundance_percent": 100.0, "tests_on_radicals": {"with s-like spin": {"all_electron_a_in_HSE06_MHz": 640, "VASP's_error_percent": {"HSE06": -1, "r²SCAN": -5, "PBEsol": 0}}, "with pure p spin": {"all_electron_a_in_HSE06_MHz": -118, "VASP's_error_percent": {"HSE06": 4, "r²SCAN": 11, "PBEsol": -4}}, "VASP's_error_in_b_in_HSE06_percent": 0}}, "¹⁴N": {"I": "1", "γ/2π_MHz/T": 3.078, "Q_barn": 0.02044, "natural_abundance_percent": 99.632, "tests_on_radicals": {"with s-like spin": {"all_electron_a_in_HSE06_MHz": 127, "VASP's_error_percent": {"HSE06": 2, "r²SCAN": 13, "PBEsol": 5}}, "with pure p spin": {"all_electron_a_in_HSE06_MHz": 26.2, "VASP's_error_percent": {"HSE06": 6, "r²SCAN": 67, "PBEsol": 22}}, "VASP's_error_in_b_in_HSE06_percent": 3}}}, "about_the_shells": "No symmetry was imposed on the runs. The approximate point group has those of the crystal's operations that keep the nearby atoms within 0.07 Å (0.2 Å in a flexible network, if its bonds match), and the main spins and their couplings within 15%, in HSE06 or on a mesh if one was run. Spins and tensors are averaged over it, since the supercell and its k-point often have less symmetry than the defect. Where they split like nuclei by more than that, the group found is too low. A shell is the nuclei of one element that lie about as far from the defect's middle and whose principal values match within about 5% of the largest, by symmetry or by chance. Its values are their mean, and its place, neighbours and axis are those of one of them. Only the defect's own atoms, those with the most spin and the most strongly coupled are given, and none that lies nearly as close to the defect's image in the next cell. The values are for one frozen structure, whose spin can be gathered on fewer atoms than ESR finds. A real centre that hops or tunnels between like distortions shows their average, and one on another of the host's sites may differ.", "approximate_point_group": "Cs", "shells": [{"nucleus": "¹⁷O", "count": 1, "role": "the defect's own", "place_Å": "0.82 -0.47 1.40", "from_the_nearest_atom_with_the_most_spin_Å": 2.54, "neighbours": "3 Al at 1.81 to 1.89 Å", "spin_on_each_atom": {"HSE06": 0.01, "DD-PBE0": 0.01, "r²SCAN": 0.017, "PBEsol": 0.008, "PBEsol on the mesh": 0.008}, "spin_in_its_sphere_in_HSE06": {"p": 0.003}, "isotropic_a_MHz": {"HSE06": -1.79, "DD-PBE0": -1.92, "r²SCAN": -11.0, "PBEsol": 1.9, "PBEsol on the mesh": 1.35}, "core's_part_of_a_in_HSE06_MHz": 0.6, "axial_b_MHz": {"HSE06": -0.55, "DD-PBE0": -0.56, "r²SCAN": -1.49, "PBEsol": -0.25, "PBEsol on the mesh": -0.24}, "principal_values_in_HSE06_MHz": [-2.9, -1.76, -0.71], "quadrupole_coupling_eQVzz/h_MHz": {"HSE06": 2.72, "DD-PBE0": 2.7, "r²SCAN": 2.59, "PBEsol": 2.45, "PBEsol on the mesh": 2.47}, "η_in_HSE06": 0.22}, {"nucleus": "²⁷Al", "count": 2, "place_Å": "-2.26 -0.48 -0.76", "from_the_nearest_atom_with_the_most_spin_Å": 2.65, "neighbours": "3 N at 1.91 to 1.95 Å", "spin_on_each_atom": {"HSE06": 0.197, "DD-PBE0": 0.196, "r²SCAN": 0.194, "PBEsol": 0.185, "PBEsol on the mesh": 0.184}, "spin_in_its_sphere_in_HSE06": {"s": 0.037, "p": 0.046, "d": 0.007}, "isotropic_a_MHz": {"HSE06": 341, "DD-PBE0": 340, "r²SCAN": 328, "PBEsol": 322, "PBEsol on the mesh": 327}, "axial_b_MHz": {"HSE06": 19.5, "DD-PBE0": 19.5, "r²SCAN": 19.5, "PBEsol": 17.8, "PBEsol on the mesh": 17.4}, "principal_values_in_HSE06_MHz": [380, 324, 318], "axis_of_b_in_HSE06": "0.95 0.10 -0.29", "quadrupole_coupling_eQVzz/h_MHz": {"HSE06": 5.68, "DD-PBE0": 5.66, "r²SCAN": 5.44, "PBEsol": 5.35, "PBEsol on the mesh": 5.37}, "η_in_HSE06": 0.15}, {"nucleus": "²⁷Al", "count": 1, "place_Å": "-0.79 0.46 -3.33", "from_the_nearest_atom_with_the_most_spin_Å": 2.61, "neighbours": "3 N at 1.92 to 1.93 Å and 1 Al at 2.61 Å", "spin_on_each_atom": {"HSE06": 0.037, "DD-PBE0": 0.037, "r²SCAN": 0.03, "PBEsol": 0.044, "PBEsol on the mesh": 0.043}, "spin_in_its_sphere_in_HSE06": {"s": -0.004, "p": -0.001, "d": 0.005}, "isotropic_a_MHz": {"HSE06": -40.5, "DD-PBE0": -40.3, "r²SCAN": -55.6, "PBEsol": -26.3, "PBEsol on the mesh": -26.5}, "axial_b_MHz": {"HSE06": 2.1, "DD-PBE0": 2.1, "r²SCAN": 2.44, "PBEsol": 1.94, "PBEsol on the mesh": 1.93}, "principal_values_in_HSE06_MHz": [-44.6, -40.7, -36.3], "quadrupole_coupling_eQVzz/h_MHz": {"HSE06": -7.28, "DD-PBE0": -7.24, "r²SCAN": -7.18, "PBEsol": -6.21, "PBEsol on the mesh": -6.22}, "η_in_HSE06": 0.12}, {"nucleus": "²⁷Al", "count": 1, "role": "the one with the most spin in HSE06", "place_Å": "0.35 -0.20 -1.08", "neighbours": "2 N at 2.01 to 2.02 Å and 1 Al at 2.61 Å", "spin_on_each_atom": {"HSE06": 0.225, "DD-PBE0": 0.224, "r²SCAN": 0.234, "PBEsol": 0.21, "PBEsol on the mesh": 0.208}, "spin_in_its_sphere_in_HSE06": {"s": 0.001, "p": 0.043, "d": 0.025}, "isotropic_a_MHz": {"HSE06": -0.48, "DD-PBE0": 0.36, "r²SCAN": 39.2, "PBEsol": 6.07, "PBEsol on the mesh": 7.58}, "axial_b_MHz": {"HSE06": 17.2, "DD-PBE0": 17.2, "r²SCAN": 17.6, "PBEsol": 16.1, "PBEsol on the mesh": 16.3}, "principal_values_in_HSE06_MHz": [33.9, -22.8, -12.5], "axis_of_b_in_HSE06": "0.50 0.87 0.00", "quadrupole_coupling_eQVzz/h_MHz": {"HSE06": -5.87, "DD-PBE0": -5.86, "r²SCAN": -5.48, "PBEsol": -5.42, "PBEsol on the mesh": -5.36}, "η_in_HSE06": 0.71}, {"nucleus": "²⁷Al", "count": 2, "place_Å": "0.74 4.98 -0.81", "from_the_nearest_atom_with_the_most_spin_Å": 5.2, "neighbours": "4 N at 1.86 to 1.90 Å", "spin_on_each_atom": {"HSE06": 0.009, "DD-PBE0": 0.009, "r²SCAN": 0.01, "PBEsol": 0.01, "PBEsol on the mesh": 0.01}, "spin_in_its_sphere_in_HSE06": {"s": 0.003, "p": 0.003, "d": 0.001}, "isotropic_a_MHz": {"HSE06": 25.6, "DD-PBE0": 25.8, "r²SCAN": 27.3, "PBEsol": 29.2, "PBEsol on the mesh": 29.0}, "axial_b_MHz": {"HSE06": 1.64, "DD-PBE0": 1.65, "r²SCAN": 1.72, "PBEsol": 1.69, "PBEsol on the mesh": 1.64}, "principal_values_in_HSE06_MHz": [28.9, 24.0, 23.9], "axis_of_b_in_HSE06": "-0.21 0.84 0.50", "quadrupole_coupling_eQVzz/h_MHz": {"HSE06": 2.38, "DD-PBE0": 2.38, "r²SCAN": 2.33, "PBEsol": 2.29, "PBEsol on the mesh": 2.26}, "η_in_HSE06": 1.0}, {"nucleus": "¹⁴N", "count": 2, "place_Å": "-2.41 -2.27 -1.40", "from_the_nearest_atom_with_the_most_spin_Å": 3.46, "neighbours": "4 Al at 1.86 to 1.91 Å", "spin_on_each_atom": {"HSE06": 0.055, "DD-PBE0": 0.055, "r²SCAN": 0.057, "PBEsol": 0.055, "PBEsol on the mesh": 0.054}, "spin_in_its_sphere_in_HSE06": {"s": 0.008, "p": 0.03}, "isotropic_a_MHz": {"HSE06": 23.3, "DD-PBE0": 23.2, "r²SCAN": 25.2, "PBEsol": 22.2, "PBEsol on the mesh": 22.6}, "core's_part_of_a_in_HSE06_MHz": -1.97, "axial_b_MHz": {"HSE06": 2.42, "DD-PBE0": 2.42, "r²SCAN": 2.52, "PBEsol": 2.35, "PBEsol on the mesh": 2.33}, "principal_values_in_HSE06_MHz": [28.1, 20.9, 20.8], "axis_of_b_in_HSE06": "0.61 0.78 0.10", "quadrupole_coupling_eQVzz/h_MHz": {"HSE06": 0.21, "DD-PBE0": 0.21, "r²SCAN": 0.21, "PBEsol": 0.21, "PBEsol on the mesh": 0.18}, "η_in_HSE06": 0.62}, {"nucleus": "¹⁴N", "count": 2, "place_Å": "0.71 -2.15 -1.41", "from_the_nearest_atom_with_the_most_spin_Å": 2.01, "neighbours": "4 Al at 1.88 to 2.01 Å", "spin_on_each_atom": {"HSE06": 0.037, "DD-PBE0": 0.037, "r²SCAN": 0.039, "PBEsol": 0.037, "PBEsol on the mesh": 0.035}, "spin_in_its_sphere_in_HSE06": {"s": 0.006, "p": 0.019}, "isotropic_a_MHz": {"HSE06": 19.5, "DD-PBE0": 19.5, "r²SCAN": 21.2, "PBEsol": 18.9, "PBEsol on the mesh": 19.7}, "core's_part_of_a_in_HSE06_MHz": -1.15, "axial_b_MHz": {"HSE06": 1.59, "DD-PBE0": 1.59, "r²SCAN": 1.72, "PBEsol": 1.51, "PBEsol on the mesh": 1.39}, "principal_values_in_HSE06_MHz": [22.7, 18.0, 17.9], "axis_of_b_in_HSE06": "-0.62 0.76 0.22", "quadrupole_coupling_eQVzz/h_MHz": {"HSE06": 0.65, "DD-PBE0": 0.65, "r²SCAN": 0.65, "PBEsol": 0.66, "PBEsol on the mesh": 0.64}, "η_in_HSE06": 0.78}, {"nucleus": "²⁷Al", "count": 2, "place_Å": "2.25 -3.06 -0.82", "from_the_nearest_atom_with_the_most_spin_Å": 3.44, "neighbours": "4 N at 1.88 to 1.91 Å", "spin_on_each_atom": {"HSE06": 0.006, "DD-PBE0": 0.006, "r²SCAN": 0.006, "PBEsol": 0.006, "PBEsol on the mesh": 0.007}, "spin_in_its_sphere_in_HSE06": {"s": 0.002, "p": 0.002}, "isotropic_a_MHz": {"HSE06": 15.8, "DD-PBE0": 15.9, "r²SCAN": 16.0, "PBEsol": 18.3, "PBEsol on the mesh": 19.7}, "axial_b_MHz": {"HSE06": 1.12, "DD-PBE0": 1.12, "r²SCAN": 1.14, "PBEsol": 1.16, "PBEsol on the mesh": 1.17}, "principal_values_in_HSE06_MHz": [18.0, 14.7, 14.6], "axis_of_b_in_HSE06": "0.75 -0.41 0.52", "quadrupole_coupling_eQVzz/h_MHz": {"HSE06": -2.81, "DD-PBE0": -2.81, "r²SCAN": -2.72, "PBEsol": -2.66, "PBEsol on the mesh": -2.64}, "η_in_HSE06": 0.94}], "agreement_between_methods": {"about": "Each is against HSE06. The overlap is 1 − Σ|s − s′|/Σ(|s| + |s′|) over all atoms, and is 1 where their spins are the same. The counts and the mean are over the shells above that have a principal value of 5 MHz or more in HSE06, and the mean is of the changes' sizes, in the principal value whose axis lies nearest to that of HSE06's largest. DD-PBE0 has nearly HSE06's share of exact exchange in this host, so their agreement is little test.", "DD-PBE0": {"overlap_of_the_atoms'_spins": 1.0, "shells_with_the_same_sign_of_a": "6 of 7", "same_strongest_shell": true, "mean_change_in_the_largest_principal_value_percent": 1}, "r²SCAN": {"overlap_of_the_atoms'_spins": 0.97, "shells_with_the_same_sign_of_a": "6 of 7", "same_strongest_shell": true, "mean_change_in_the_largest_principal_value_percent": 27}, "PBEsol": {"overlap_of_the_atoms'_spins": 0.96, "shells_with_the_same_sign_of_a": "6 of 7", "same_strongest_shell": true, "mean_change_in_the_largest_principal_value_percent": 13}}, "host_crystal": {"space_group": "P6_3mc", "primitive_cell_Å": ["3.1071 0.0000 0.0000", "-1.5536 2.6908 0.0000", "0.0000 0.0000 4.9789"], "supercell_matrix": [[-4, 0, 0], [1, -2, 2], [2, 5, 0]], "nearest_image_Å": 12.4}, "run_times": ["a rough start in PBEsol or PBEsol+U, an HSE06 relaxation, and the couplings in HSE06 and then in the three other methods, and in PBEsol on a mesh, in VASP (159 atoms): 2,432 s on 16 vCPUs (AMD EPYC)."]}